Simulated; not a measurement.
{"formula": "Tb2Al3Si2", "space_group": "C2/m", "property": "plasma frequency and Fermi velocity", "method": {"name": "r²SCAN", "program": "Our DFT code and BoltzTraP2 26.3.1", "known_error": "In our tests on 28 metals, its plasma frequencies missed the measured ones by 13% in the median and were mostly too high, most of all in the magnets Fe and FeSn, at 1.7 and 2.6 times the measured."}, "notes": ["BoltzTraP2 interpolated the bands from 432 irreducible k-points. The sums over the Fermi surface are at 300 K, without spin–orbit coupling. The plasma frequency is Drude's, unscreened. All electrons are taken to have one mean free path λ, which isn't calculated. Correlations that make electrons heavier are left out.", "The remaining notes are on the crystal's structure and ground state.", "Tb is calculated as trivalent, with its 4f electrons held in the core, so their moment and levels are left out. Its PAW file is pslibrary's, regenerated with an added f projector that was set by agreement with VASP."], "structure": {"cell": {"a": 10.18, "b": 4.047, "c": 6.609, "beta": 101.15}, "sites": [["Tb", "4i", 0.3799, 0, 0.6779], ["Al", "2a", 0, 0, 0], ["Al", "4i", 0.3066, 0, 0.132], ["Si", "4i", 0.092, 0, 0.6412]], "relaxed_in": "r²SCAN", "starting_structure": "a measured one from the Crystallography Open Database"}, "values": {"plasma_frequency_eV": 4.25, "rms_fermi_velocity_1e5_m_per_s": 6.99, "resistivity_times_mean_free_path_1e-16_ohm_m2": 20.1, "lowest_plasma_frequency_eV": 3.82, "highest_plasma_frequency_eV": 4.54, "resistivity_times_mean_free_path_along_best_axis_1e-16_ohm_m2": 18.2, "resistivity_times_mean_free_path_along_worst_axis_1e-16_ohm_m2": 22.8}, "ground_state": {"method": "r²SCAN", "program": "our DFT code", "energy_above_hull_meV_per_atom": 4, "magnetic_order_without_4f_moments": "none"}, "notes_on_the_results": {"notes": ["The plasma frequency is 4.54 eV at 2° from [101], 4.37 along b and 3.82 at 23° from c, with a root mean square of 4.25. On their own k-mesh, these sums have 0.27 states per eV and atom at the Fermi level.", "The resistivity times λ is 18.2 × 10⁻¹⁶ Ω m² along [101], 19.7 along b and 22.8 at 24° from c, with a harmonic mean of 20.1."]}, "run_times": {"this_property": ["Our DFT code, r²SCAN single point with band energies, 3 runs (7 atoms, 360 k-points): from 6 s (bands at 164 k-points) to 8 s (bands at 320 k-points) on 16 vCPUs (AMD EPYC), summing to 22 s.", "BoltzTraP2, band interpolation and Boltzmann transport, 2 runs (7 atoms, 4 bands): 4 s (164 irreducible k-points) and 6 s (432 irreducible k-points) on 4 vCPUs (AMD EPYC).", "Together these used 6.5 vCPU-minutes."]}}